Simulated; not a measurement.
{"formula": "Sr5Pd2Zn5", "space_group": "C2/m", "property": "relaxed structure and formation energy", "method": {"name": "r²SCAN", "program": "dft", "known_error": "On alloys and other crystals with few anions or none in our tests, it missed measured formation enthalpies by 0.05 eV per atom and volumes by 1.5% on average. Its competing phases and elements may have used any of our builds. Put on one zero, their energies agreed within 0.13 meV per atom in nine of ten, but about one magnetic run in fifty ended in another state."}, "notes": ["A learned potential took the relaxation's first steps, and DFT finished it. No distortion of lower symmetry was looked for, except any that an order of spins or orbitals brings, so the crystal may be unstable against one.", "The hull is built from a list of measured and predicted phases of these elements, in the same method. Most of those were relaxed by a learned potential and then loosely by DFT, which in a few left the potential's cell as it was.", "In our tests the cohesive energies of 22 transition metals missed by 0.4 eV per atom on average, and a compound carries its elements' errors in proportion.", "The states at the Fermi level are averaged over about 0.1 eV.", "A label such as Sr1 counts that element's sites, in the structure's order.", "The formation energy is relative to fcc Sr (ferromagnetic in r²SCAN, unlike the real metal; the moments lower that metal by about 8 meV per Sr atom), fcc Pd (ferromagnetic in r²SCAN, unlike the real metal; the moments lower that metal by about 10 meV per Pd atom) and hcp Zn.", "Our list of phases has no other structure of this formula, so none was compared."], "structure": {"cell": {"a": 16.315, "b": 4.339, "c": 12.001, "beta": 129.04}, "sites": [["Sr", "2a", 0, 0, 0], ["Sr", "4i", 0.3009, 0, 0.4137], ["Sr", "4i", 0.3785, 0, 0.1791], ["Pd", "4i", 0.3911, 0, 0.7376], ["Zn", "2c", 0, 0, 0.5], ["Zn", "4i", 0.0651, 0, 0.3307], ["Zn", "4i", 0.295, 0, 0.8433]], "relaxed_in": "r²SCAN", "before_relaxation": {"source": "a calculated one from the Alexandria database", "space_group": "C2/m", "cell": {"a": 16.495, "b": 4.36, "c": 12.167, "beta": 129.54}, "sites": [["Sr", "2a", 0, 0, 0], ["Sr", "4i", 0.3013, 0, 0.4147], ["Sr", "4i", 0.3785, 0, 0.1782], ["Pd", "4i", 0.3903, 0, 0.739], ["Zn", "2c", 0, 0, 0.5], ["Zn", "4i", 0.0651, 0, 0.3292], ["Zn", "4i", 0.2932, 0, 0.8439]]}}, "values": {"formation_energy_eV_per_atom": -0.355, "energy_above_hull_meV_per_atom": 39, "cohesive_energy_eV_per_atom": 2.4, "band_gap_eV": 0.0, "states_at_fermi_level_per_eV_per_atom": 0.56, "unenhanced_sommerfeld_coefficient_mJ_per_K2_per_mol_of_atoms": 1.32, "density_g_per_cm3": 4.92, "volume_Å3_per_atom": 27.49, "magnetic_order": "none", "dimensions_of_bonding": 3, "is_polar": false, "nearest_neighbours_Å": {"Pd–Zn": 2.56, "Zn–Zn": 2.82, "Sr–Pd": 3.17, "Sr–Zn": 3.21}, "neighbours": {"Sr1": "4 Pd at 3.28 Å and 6 Zn (4 at 3.39 and 2 at 3.40 Å)", "Sr2": "3 Pd (1 at 3.17 and 2 at 3.26 Å), 7 Zn at 3.23 to 3.48 Å and 1 Sr at 3.74 Å", "Sr3": "7 Zn at 3.21 to 3.72 Å, 1 Pd at 3.23 Å and 1 Sr at 3.74 Å", "Pd": "3 Zn (1 at 2.56 and 2 at 2.57 Å) and 6 Sr at 3.17 to 3.28 Å", "Zn1": "2 Zn at 2.82 Å (180° apart) and 8 Sr (4 at 3.48 and 4 at 3.72 Å)", "Zn2": "2 Pd at 2.57 Å, 1 Zn at 2.82 Å and 6 Sr at 3.21 to 3.40 Å", "Zn3": "1 Pd at 2.56 Å and 7 Sr at 3.25 to 3.44 Å"}, "lowest_mixture_of_other_formulas": [{"formula": "Sr2PdZn", "space_group": "Amm2", "share_of_atoms": 0.5, "formation_energy_eV_per_atom": -0.461, "structure_is_from": "our own calculations"}, {"formula": "SrZn2", "space_group": "Imma", "share_of_atoms": 0.375, "formation_energy_eV_per_atom": -0.246, "structure_is_from": "the Materials Project"}, {"formula": "SrPdZn", "space_group": "P6_3/mmc", "share_of_atoms": 0.125, "formation_energy_eV_per_atom": -0.573, "structure_is_from": "Alexandria"}], "energy_above_that_mixture_meV_per_atom": 39}, "notes_on_the_results": {"notes": ["No lower state came from starting with parallel spins."]}, "run_times": {"relaxation_and_ground_state": ["The learned potential PET-MAD, first guess at the structure, which DFT may not use (12 atoms): 13 s on 4 vCPUs (AMD EPYC).", "r²SCAN single point, 2 runs (12 atoms): 10 s (108 k-points, light settings) and 33 s (36 k-points, spin-polarised) on 4 vCPUs (AMD EPYC).", "r²SCAN single point, 3 runs (12 atoms): from 13 s (108 k-points, spin-polarised, light settings) to 15 s (300 k-points) on 16 vCPUs (AMD EPYC), summing to 41 s.", "r²SCAN relaxation (12 atoms, 120 k-points, 5 steps): 17 s on 16 vCPUs (AMD EPYC).", "r²SCAN single point with band energies (12 atoms, 135 k-points, bands at 180 k-points): 23 s on 16 vCPUs (AMD EPYC).", "Together these used 25 vCPU-minutes."]}}